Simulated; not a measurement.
{"formula": "KCaCo2Cl8", "space_group": "P-1", "property": "effective masses", "method": {"name": "r²SCAN+U+rVV10 without spin–orbit coupling or phonons, as the bare bands' conductivity masses, averaged over each edge's carriers at 300 K", "program": "The DFT code and BoltzTraP2 26.3.1"}, "notes": ["A carrier's mass is the harmonic mean over directions.", "The distance to the next band is the least at one k-point, among the states within 0.1 eV of the edge.", "A density-of-states mass is that of one band with both spins which would hold as many carriers.", "The moments are held in their order, which a real crystal may have lost at 300 K. Another order, even of nearly the same energy, can halve or double a heavy mass.", "These masses can depend strongly on the U, and with the same U two codes differed by a quarter in one of our tests. Real carriers in such a crystal may hop as small polarons, which are left out.", "Coordinates of k are in the reciprocal axes of the conventional cell.", "The remaining notes are on the crystal's structure and ground state.", "In our tests on five chlorides and bromides, the gap in r²SCAN with a U was up to 1.5 eV too narrow.", "r²SCAN+U+rVV10 can choose the wrong magnetic order, or give one to a crystal that really has none.", "With a U, an order of the d orbitals can distort a crystal far more than it really does."], "caution": "Some of these results are doubtful; see the notes after them.", "values": {"electron_mass_mₑ": 12, "electron_masses_by_direction_mₑ": {"at 18° from [01−1]": 8.3, "at 18° from [111]": 13, "at 15° from a": 23}, "electron_density_of_states_mass_mₑ": 7.7, "effective_density_of_conduction_states_at_300_K_per_cm3": 5.3e+20, "conduction_bottom_at": "zone-boundary point k = (0.5, 0, −0.5)", "distance_to_the_next_conduction_band_of_its_spin_eV": 2.51, "distance_to_the_conduction_bottom_of_the_other_spin_eV": "over 5", "hole_mass_mₑ": 5.2, "hole_masses_by_direction_mₑ": {"at 9° from [11−1]": 2.9, "at 28° from the normal to the ac plane": 6.4, "at 16° from [1−10]": 13}, "hole_density_of_states_mass_mₑ": 4.4, "effective_density_of_valence_states_at_300_K_per_cm3": 2.4e+20, "valence_top_at": "zone-boundary point k = (−0.5, 0.5, 0.5)", "distance_to_the_next_valence_band_of_its_spin_eV": 0.1, "distance_to_the_valence_top_of_the_other_spin_eV": 0.25}, "structure": {"cell": {"a": 6.276, "b": 6.411, "c": 9.452, "alpha": 92.19, "beta": 106.15, "gamma": 119.2}, "sites": [["K", "1a", 0, 0, 0], ["Ca", "1g", 0, 0.5, 0.5], ["Co", "2i", 0.4917, 0.2446, 0.7557], ["Cl", "2i", 0.1039, 0.2117, 0.6808], ["Cl", "2i", 0.2221, 0.4241, 0.3074], ["Cl", "2i", 0.3691, 0.7094, 0.9975], ["Cl", "2i", 0.4622, 0.899, 0.6672]], "relaxed_in": "r²SCAN+U+rVV10 (U = 2.3 eV on Co)", "starting_structure": "a calculated one from the Alexandria database"}, "ground_state": {"method": "r²SCAN+U+rVV10", "program": "dft", "energy_above_hull_meV_per_atom": 98, "magnetic_order": "ferromagnetic", "kind_of_order_is_decided_in_this_method": false}, "notes_on_the_results": {"notes": ["Electrons, whose edge lies at the zone-boundary point k = (0.5, 0, −0.5): 8.26 mₑ at 18° from [01−1], 13.0 at 18° from [111] and 22.7 at 15° from a, with a harmonic mean of 12.4. Their density-of-states mass, that of one band with both spins which would hold as many carriers as all their valleys do, is 7.65 mₑ. At the edge's own wavevector, the next band of its spin lies 2.71 eV higher. Among the states within 0.1 eV of the edge, that vertical distance falls to about 2.51 eV. The other spin's edge lies about 5.20 eV higher.", "HSE06 puts the conduction bottom at zone-boundary point k = (0.5, 0, 0), so the electrons' masses may differ from these.", "HSE06 puts the valence top at zone-boundary point k = (0, 0.5, 0), so the holes' masses may differ from these.", "The gap of these bands, 0.14 eV, is well under HSE06's, 0.38, but HSE06 can overstate the gaps of such compounds, so either may be the nearer.", "The real crystal may be a metal, without these band edges.", "The remaining notes are on the crystal's structure and ground state.", "The crystal's relaxation began in space group R-3 with 12 atoms in the primitive cell, and didn't keep that symmetry.", "The magnetic order is undecided, since the lowest states are too close to rank with confidence."], "on_the_method": {"known_error": "We have no test on magnets or on bands as narrow as its electrons' and holes', whose masses depend strongly on the functional and the U, and whose real carriers often hop as small polarons."}}, "run_times": {"this_property": ["r²SCAN+U+rVV10 single point with band energies, 6 runs (12 atoms, 144 k-points, spin-polarised): from 22 s (bands at 1 k-point) to 93 s (bands at 320 k-points) on 16 vCPUs (Intel Xeon), summing to 5.0 min.", "BoltzTraP2, band interpolation and Boltzmann transport (12 atoms, 8 bands, 372 irreducible k-points): 9 s on 4 vCPUs (AMD EPYC).", "Together these used 81 vCPU-minutes."]}}